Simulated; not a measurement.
{"material": "amorphous SiO₂/largely crystalline HfO₂ with an oxide layer of 75% Mg and 25% La", "family": "dipole layers between amorphous silica and largely crystalline hafnia", "design": {"dopant": "La", "codopant": "Mg", "share": 75}, "added_cations_1e14_per_cm2": {"La": 1.81, "Mg": 5.44}, "method": "Learned potentials made this structure. NEP89 quenched the two films, and PET-MAD relaxed them, and then, with every mass set to 25 u, melted the middle of the stack at 5000 K, held it at 3200 K for 4.5 ps, cooled it to 1400 K in 9 ps and then to 100 K, and relaxed it. r²SCAN at 500 eV (PAW, Γ point, dipole correction) then relaxed it for up to 12 steps, towards 0.12 eV/Å. Atoms tagged 0 stayed where the potentials put them, and those tagged 2 moved as one body. The undoped stacks' and crystalline oxides' values were calculated beforehand in the DFT code, with the same PAW files. A threshold shift is the vacuum step of a blank, which is the same stack with a layer of HfO₂, less this stack's.", "check_against_measurements": "This method missed its check: for six elements, differences between mean shifts were 0.32 V off, where 0.25 was allowed and predicting no change gives 0.44. That supports a large change's direction, and not its size. The other quantities are unchecked.", "limits": "There is no silicon channel, gate metal or fixed charge, and the layer was put at the interface by hand. The potentials have no explicit long-range electrostatics. PET-MAD's energies favour large dipoles more than r²SCAN's do, so it probably exaggerates differences between layers. The slab's free faces can set its gap. The melt's height is fixed by an assumed volume for each oxide, which the added thickness mostly repeats.", "note": "This is one small glass. Its step scatters from glass to glass by 0.6 to 1.2 V, depending on the layer, so only the mean of many is a prediction. A state's shares are as the DFT code divides it among the atoms, and another division would give other shares.", "zero_of_the_shifts": "The blank only adds HfO₂ to HfO₂, which should shift nothing, yet its vacuum step lies 0.26 ± 0.05 V from that of the stack with no layer, for an unknown cause. So the zero of these shifts is unsure by about that much, and those from the blank were mostly more negative than the measured ones.", "threshold_shift_of_all_cells_V": {"mean": -0.414, "standard_error": 0.083, "cells": 127, "mean_from_the_stack_with_no_layer": -0.152}, "r2SCAN": {"vacuum_step_hafnia_less_silica_eV": -0.871, "slab_gap_eV": 4.179, "highest_filled_state_shares": {"Si": 0.04, "O": 0.94, "Hf": 0.0, "Mg": 0.01, "La": 0.0}, "lowest_empty_state_shares": {"Si": 0.01, "O": 0.34, "Hf": 0.35, "Mg": 0.01, "La": 0.29}, "threshold_shift_V": -0.961, "largest_force_left_eV_per_angstrom": 0.115, "dopants": {"La": {"effective_coordination_number": 6.29, "oxygen_bond_angstrom": 2.475, "share_of_its_oxygens_on_Si": 0.69, "share_of_its_oxygens_on_Hf": 0.38}, "Mg": {"effective_coordination_number": 4.31, "oxygen_bond_angstrom": 2.035, "share_of_its_oxygens_on_Si": 0.67, "share_of_its_oxygens_on_Hf": 0.39}}, "Si_O_Si_bridges": 40, "oxygens_on_one_Si": 16, "O_O_bonds": 0}, "structure_from_the_learned_potentials": {"cell_angstrom": [10.5, 10.5, 28.0], "elements": "Si O O O O Si O Si O O O O O O O O Si O O O O Si Si O Si Si Si Si O O O O O O O O O Si O O O Si Si O O O Si O Si Si Si Si O O Si O O O O O O O Si Si O O Si Si O Si O O Hf O O O Hf O O Hf O Hf Hf Hf O O O Hf Hf Hf O O O O O O O O O O O Hf O Hf Hf O O O Hf Hf O Hf O Hf O O O O O Hf Hf O O O O O Hf O O O O Hf Hf O Hf O O O O O O O Hf Hf O O Mg La O O O La Mg O Mg Mg Mg O O O Mg", "tags": "11111001100110100000000001110111011111111100100110011011011010110000000121211111112121121212121212212222112111111121222221222111221221112222122211111111111111111", "positions_angstrom": [[7.462, 6.823, 12.181], [2.362, 9.629, 15.294], [8.902, 9.517, 10.075], [1.23, 6.295, 12.045], [4.041, 10.281, 10.349], [8.188, 0.898, 6.667], [1.486, 5.811, 5.018], [2.601, 9.664, 10.886], [10.172, 8.347, 13.127], [5.612, 6.841, 7.015], [10.018, 4.666, 8.277], [2.468, 7.372, 14.23], [0.099, 6.21, 14.468], [2.063, 1.444, 7.638], [7.16, 9.754, 15.419], [3.98, 1.221, 5.689], [5.26, 0.381, 6.26], [0.76, 6.857, 7.333], [5.217, 0.581, 7.861], [10.128, 4.132, 5.771], [8.543, 2.496, 6.994], [6.962, 6.324, 7.813], [1.515, 7.2, 5.927], [6.756, 0.891, 5.855], [4.861, 9.972, 8.969], [2.275, 6.576, 10.754], [8.76, 0.508, 9.444], [0.446, 2.201, 13.438], [9.312, 0.175, 5.693], [5.139, 3.802, 10.622], [0.443, 3.802, 13.387], [3.856, 6.141, 10.856], [3.102, 7.544, 6.141], [7.67, 7.45, 10.743], [4.718, 8.761, 14.123], [2.787, 9.576, 12.524], [6.257, 9.414, 9.65], [3.401, 2.171, 14.048], [1.58, 0.084, 9.979], [7.983, 1.435, 10.518], [6.21, 5.759, 9.187], [3.11, 8.854, 14.053], [1.259, 4.335, 5.732], [4.125, 8.691, 8.276], [1.595, 5.715, 9.582], [7.865, 5.227, 6.948], [2.407, 1.551, 6.008], [8.9, 6.048, 12.523], [10.354, 6.779, 12.944], [0.943, 5.465, 8.154], [9.067, 4.085, 7.026], [7.648, 8.562, 9.615], [10.257, 1.978, 14.944], [0.387, 9.993, 7.557], [10.165, 0.743, 15.979], [1.981, 1.639, 13.312], [1.448, 0.438, 5.312], [10.096, 1.368, 9.065], [7.534, 2.991, 12.696], [7.754, 7.709, 8.246], [9.828, 1.53, 12.443], [8.077, 10.421, 8.012], [8.188, 1.624, 12.154], [5.325, 5.352, 10.515], [0.643, 8.482, 5.375], [5.111, 9.277, 5.936], [0.287, 9.986, 5.934], [4.492, 8.036, 6.819], [2.027, 2.975, 5.274], [0.948, 0.635, 8.558], [1.867, 4.512, 7.235], [2.798, 2.76, 15.457], [8.468, 9.744, 21.443], [6.006, 6.284, 19.071], [4.587, 9.737, 22.93], [5.984, 2.708, 19.116], [10.178, 0.96, 18.9], [7.392, 2.712, 15.564], [9.967, 9.844, 15.275], [2.23, 6.26, 17.773], [6.309, 4.479, 17.399], [4.892, 7.988, 18.852], [0.633, 0.982, 22.54], [2.348, 9.687, 17.447], [7.353, 0.995, 21.16], [8.843, 4.469, 17.231], [8.723, 7.996, 17.381], [5.884, 0.99, 22.554], [7.448, 6.23, 17.51], [3.225, 6.228, 21.449], [3.5, 9.699, 19.276], [1.778, 9.73, 22.968], [6.186, 7.959, 17.161], [4.587, 6.231, 22.931], [3.483, 6.246, 19.362], [1.779, 6.227, 22.968], [0.978, 7.869, 17.116], [7.032, 6.243, 22.982], [1.782, 2.728, 22.967], [0.772, 6.244, 19.137], [4.637, 4.487, 20.966], [0.635, 7.98, 22.545], [4.633, 0.985, 20.968], [0.634, 4.48, 22.544], [2.371, 2.834, 17.474], [6.309, 1.004, 17.283], [4.59, 2.739, 22.923], [4.705, 1.166, 14.02], [7.419, 2.808, 17.586], [10.111, 7.99, 18.807], [3.914, 3.556, 13.328], [4.895, 0.966, 18.857], [3.548, 4.626, 17.348], [10.147, 4.484, 18.777], [9.88, 0.994, 20.957], [3.467, 0.961, 17.418], [9.884, 7.988, 20.961], [4.637, 7.979, 20.971], [9.837, 9.743, 22.914], [5.884, 4.49, 22.556], [8.47, 6.243, 21.449], [3.487, 7.929, 17.376], [7.355, 7.991, 21.164], [7.033, 2.741, 22.976], [7.03, 9.741, 22.973], [8.769, 9.812, 19.25], [4.917, 4.503, 18.876], [6.032, 9.704, 19.006], [2.106, 0.98, 21.152], [9.838, 6.238, 22.922], [8.776, 2.697, 19.243], [8.468, 2.744, 21.445], [3.223, 9.731, 21.451], [0.818, 9.731, 18.896], [7.424, 9.64, 17.466], [0.948, 0.904, 16.997], [9.882, 4.492, 20.96], [2.111, 7.978, 21.159], [7.355, 4.497, 21.165], [2.107, 4.479, 21.154], [0.795, 2.7, 18.857], [9.841, 2.74, 22.917], [5.886, 7.987, 22.558], [3.223, 2.731, 21.446], [3.476, 2.795, 19.244], [7.163, 7.993, 13.239], [5.671, 3.533, 12.42], [8.684, 4.408, 14.672], [1.09, 4.598, 17.143], [8.768, 6.187, 19.248], [7.395, 6.192, 15.476], [2.215, 5.052, 14.237], [6.306, 7.892, 15.073], [8.98, 0.957, 17.144], [5.625, 10.067, 13.014], [8.569, 9.396, 13.852], [0.638, 8.217, 15.107], [2.244, 8.153, 10.437], [6.245, 5.721, 11.941], [7.46, 0.356, 12.906], [6.365, 1.1, 15.251]]}, "structure_after_r2SCAN": {"cell_angstrom": [10.5, 10.5, 28.0], "elements": "Si O O O O Si O Si O O O O O O O O Si O O O O Si Si O Si Si Si Si O O O O O O O O O Si O O O Si Si O O O Si O Si Si Si Si O O Si O O O O O O O Si Si O O Si Si O Si O O Hf O O O Hf O O Hf O Hf Hf Hf O O O Hf Hf Hf O O O O O O O O O O O Hf O Hf Hf O O O Hf Hf O Hf O Hf O O O O O Hf Hf O O O O O Hf O O O O Hf Hf O Hf O O O O O O O Hf Hf O O Mg La O O O La Mg O Mg Mg Mg O O O Mg", "tags": "11111001100110100000000001110111011111111100100110011011011010110000000121211111112121121212121212212222112111111121222221222111221221112222122211111111111111111", "positions_angstrom": [[7.506, 6.775, 12.072], [2.426, 9.602, 15.103], [8.894, 9.543, 10.079], [1.279, 6.284, 11.946], [4.029, 10.286, 10.332], [8.188, 0.898, 6.667], [1.486, 5.811, 5.018], [2.585, 9.628, 10.819], [10.204, 8.296, 12.935], [5.612, 6.841, 7.015], [10.018, 4.666, 8.277], [2.561, 7.298, 14.134], [0.141, 6.177, 14.318], [2.063, 1.444, 7.638], [7.248, 9.711, 15.175], [3.98, 1.221, 5.689], [5.26, 0.381, 6.26], [0.76, 6.857, 7.333], [5.217, 0.581, 7.861], [10.128, 4.132, 5.771], [8.543, 2.496, 6.994], [6.962, 6.324, 7.813], [1.515, 7.2, 5.927], [6.756, 0.891, 5.855], [4.861, 9.972, 8.969], [2.325, 6.57, 10.684], [8.766, 0.517, 9.41], [0.499, 2.174, 13.161], [9.312, 0.175, 5.693], [5.129, 3.783, 10.528], [0.502, 3.773, 13.122], [3.906, 6.165, 10.802], [3.102, 7.544, 6.141], [7.752, 7.381, 10.639], [4.782, 8.738, 13.914], [2.752, 9.479, 12.428], [6.25, 9.4, 9.688], [3.423, 2.1, 13.774], [1.562, 0.07, 9.961], [7.908, 1.475, 10.379], [6.226, 5.745, 9.161], [3.176, 8.783, 13.911], [1.259, 4.335, 5.732], [4.125, 8.691, 8.276], [1.659, 5.667, 9.544], [7.865, 5.227, 6.948], [2.407, 1.551, 6.008], [8.939, 5.995, 12.392], [10.394, 6.729, 12.799], [0.943, 5.465, 8.154], [9.067, 4.085, 7.026], [7.661, 8.568, 9.602], [10.327, 1.943, 14.671], [0.387, 9.993, 7.557], [10.243, 0.719, 15.716], [2.02, 1.587, 12.993], [1.448, 0.438, 5.312], [10.1, 1.38, 9.045], [7.591, 3.018, 12.524], [7.754, 7.709, 8.246], [9.852, 1.513, 12.192], [8.077, 10.421, 8.012], [8.208, 1.637, 11.995], [5.335, 5.33, 10.468], [0.643, 8.482, 5.375], [5.111, 9.277, 5.936], [0.287, 9.986, 5.934], [4.492, 8.036, 6.819], [2.027, 2.975, 5.274], [0.948, 0.635, 8.558], [1.867, 4.512, 7.235], [2.796, 2.633, 15.188], [8.571, 9.702, 21.144], [6.097, 6.24, 18.781], [4.69, 9.695, 22.63], [6.071, 2.672, 18.83], [10.259, 0.929, 18.614], [7.457, 2.654, 15.3], [10.052, 9.817, 15.024], [2.315, 6.226, 17.486], [6.382, 4.44, 17.103], [4.98, 7.947, 18.562], [0.736, 0.94, 22.241], [2.424, 9.655, 17.213], [7.456, 0.953, 20.86], [8.913, 4.421, 16.945], [8.81, 7.958, 17.088], [5.987, 0.948, 22.254], [7.524, 6.188, 17.231], [3.328, 6.186, 21.15], [3.596, 9.656, 18.993], [1.881, 9.688, 22.668], [6.27, 7.923, 16.896], [4.69, 6.19, 22.631], [3.578, 6.193, 19.056], [1.882, 6.185, 22.668], [1.056, 7.846, 16.877], [7.135, 6.202, 22.682], [1.885, 2.687, 22.667], [0.865, 6.191, 18.844], [4.74, 4.446, 20.666], [0.738, 7.939, 22.245], [4.736, 0.943, 20.669], [0.737, 4.438, 22.244], [2.446, 2.78, 17.206], [6.378, 0.957, 17.0], [4.693, 2.698, 22.623], [4.745, 1.122, 13.709], [7.491, 2.76, 17.309], [10.193, 7.95, 18.516], [3.929, 3.527, 13.145], [4.986, 0.927, 18.567], [3.618, 4.577, 17.027], [10.236, 4.445, 18.475], [9.983, 0.952, 20.657], [3.543, 0.924, 17.152], [9.987, 7.947, 20.661], [4.74, 7.938, 20.672], [9.94, 9.702, 22.615], [5.987, 4.448, 22.256], [8.573, 6.202, 21.15], [3.566, 7.89, 17.096], [7.458, 7.95, 20.864], [7.136, 2.699, 22.676], [7.133, 9.699, 22.673], [8.855, 9.778, 18.952], [4.994, 4.462, 18.57], [6.121, 9.664, 18.737], [2.209, 0.938, 20.853], [9.942, 6.196, 22.623], [8.865, 2.657, 18.95], [8.571, 2.702, 21.145], [3.326, 9.689, 21.151], [0.898, 9.7, 18.646], [7.51, 9.609, 17.207], [1.017, 0.866, 16.738], [9.985, 4.45, 20.66], [2.214, 7.937, 20.86], [7.458, 4.455, 20.865], [2.21, 4.438, 20.854], [0.881, 2.672, 18.57], [9.944, 2.698, 22.617], [5.989, 7.945, 22.258], [3.326, 2.69, 21.146], [3.569, 2.762, 18.953], [7.196, 8.019, 13.038], [5.696, 3.451, 12.297], [8.75, 4.352, 14.433], [1.166, 4.561, 16.822], [8.862, 6.146, 18.943], [7.444, 6.159, 15.197], [2.256, 4.968, 14.127], [6.361, 7.874, 14.856], [9.05, 0.928, 16.863], [5.699, 9.973, 12.734], [8.634, 9.38, 13.642], [0.691, 8.179, 14.906], [2.262, 8.131, 10.302], [6.271, 5.692, 11.877], [7.485, 0.38, 12.757], [6.451, 1.044, 14.942]]}, "run_times": ["melt and quench of 2 cells with the learned potential PET-MAD, 64 runs (161 atoms): 1,964 to 5,217 s each on 4 vCPUs (AMD EPYC, Intel Xeon).", "r²SCAN relaxation, 127 runs (161 atoms): 102 to 968 s each on 16 vCPUs (AMD EPYC, Intel Xeon).", "HSE06 single point, 4 runs (161 atoms): 380 to 702 s each on 16 vCPUs (AMD EPYC, Intel Xeon)."]}